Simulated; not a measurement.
{"title": "Ag dissolved in Pd₂Si", "series": ["Ag in silicides, between the sites", "Ag in silicides, on a metal's site", "Ag in silicides, on a non-metal's site", "Guests in Pd₂Si, between the sites", "Guests in Pd₂Si, on the Pd site", "Guests in Pd₂Si, on the Si site"], "method": "Plane-wave PAW DFT in our DFT code, in a neutral periodic cell of the ideal crystal, of fixed size, at 0 K, with no zero-point energy or spin–orbit coupling. The learned potentials PET-MAD-S 1.6 and PET-OMat-S 1.0 proposed starting structures, and give none of the values. r²SCAN relaxed them with quicker settings: a 2×2×2 k-mesh, a smearing of 0.2 eV, coarser grids, larger cores for a host's late metals, and plane waves that fade out around 390 eV. r²SCAN's energies are single points at those structures, on a 6×6×5 mesh (interpolated from a coarser one) with that cutoff at 450 eV and a search for lower electronic and magnetic states, and are extrapolated from a smearing of 0.1 eV to none. PBEsol, RPBE and optB86b-vdW gave single points on the coarse mesh, with spin only where r²SCAN has moments and with those structures stretched to each one's own lattice, and take r²SCAN's correction for the mesh.", "definitions": "A solution energy is that of putting one guest atom in the crystal, and is positive where that costs energy. The guest comes from face-centred cubic Ag. A removed host atom goes to a reservoir at either of two limits. Each is where the host meets that pure element (face-centred cubic Pd; diamond-cubic Si) or, if that comes first, where the other element's vacancies cost nothing. Each method has its own limits, which are named as in r²SCAN. These are outer bounds, which ignore antisites, the host's other compounds and any that the guest would form. A relaxation volume is by how much the defect would swell the crystal at a fixed shape (which the bulk modulus also assumes), from the cell's pressure. The strain energy is roughly what that swelling would take off the solution energy, and hasn't been taken off. A route's highest saddle includes the making of any vacancy, and so is its activation energy in equilibrium, along its easiest direction. Routes and sites that aren't listed aren't compared, and may be lower.", "known_errors": "These solution energies haven't been checked against measurements. Interstitials' barriers in compounds haven't been checked against measurements. In compounds, activation energies were on average 51% off the measured ones, and 9 of 10 were too high. That misses our mark for the values. In tests, a final mesh 1.6 times as dense moved 9 solution energies by 0.03 eV on average (0.9% of their size, and 0.06 eV at most). Cells of twice the size moved 15 solution energies by 0.05 eV on average (1.4% of their size, and 0.19 eV at most). VASP in our DFT code's place moved 9 solution energies by 0.01 eV on average (0.3% of their size, and 0.03 eV at most).", "doubts": ["Some of these results are doubtful; see the notes after them."], "host": {"name": "Pd₂Si", "structure": "Fe₂P type", "space_group": "P-62m (189)", "r²SCAN lattice constants, Å": [6.468, 6.468, 3.505], "r²SCAN bulk modulus, GPa": 194, "supercell": "108 sites, at least 11.2 Å from their images", "formation energy, eV per atom": {"r²SCAN": -0.69, "PBEsol": -0.76, "RPBE": -0.66, "optB86b-vdW": -0.67}, "r²SCAN mean Bader charges, e": {"Pd": -0.38, "Si": 0.77}, "r²SCAN chemical potentials, in eV from the pure elements'": {"Pd-rich": {"Pd": 0.0, "Si": -2.08}, "Si-rich": {"Pd": -1.04, "Si": 0.0}}}, "sites": {"on the Pd site": {"solution energy, eV": {"against pure Pd": {"r²SCAN": 1.03, "PBEsol": 0.96, "RPBE": 0.98, "optB86b-vdW": 0.96}, "Pd-rich": {"r²SCAN": 1.03, "PBEsol": 0.96, "RPBE": 0.98, "optB86b-vdW": 0.96}, "Si-rich": {"r²SCAN": -0.01, "PBEsol": -0.19, "RPBE": -0.01, "optB86b-vdW": -0.05}}, "agreement": "r²SCAN, PBEsol, RPBE and optB86b-vdW put its value against pure Pd from 0.96 to 1.03 eV, a spread of 7% of r²SCAN's value.", "in r²SCAN": {"guest's nearest atoms' distances, Å": {"Si": [2.67, 2.77, 2.77, 2.77, 2.77], "Pd": [2.79, 2.79, 2.85, 2.85, 2.85, 2.85, 3.34, 3.35, 3.4, 3.41]}, "guest's Bader charge, e": 0.12, "guest's Bader volume, Å³": 15.3, "guest's moment, μB": 0.0, "relaxation volume, Å³": 2.9, "those distances in the perfect crystal, Å": {"Si": [2.55, 2.65, 2.65, 2.65, 2.65], "Pd": [2.82, 2.82, 2.85, 2.85, 2.85, 2.85]}, "guest's distance from the site, Å": 0.04, "largest move of a host atom, Å": 0.15, "strain energy of the fixed cell, eV": 0.0, "atoms around the guest (x y z from it, Å)": "Si -2.67 0.00 0.00; Si 0.66 -1.92 -1.89; Si 0.66 -1.92 1.89; Si 0.67 1.92 1.89; Si 0.67 1.92 -1.89; Pd 2.14 0.00 -1.78; Pd 2.14 0.00 1.79; Pd -1.72 1.48 1.73; Pd -1.72 -1.48 -1.72; Pd -1.72 -1.48 1.73; Pd -1.72 1.48 -1.73; Pd 2.53 2.18 0.00; Pd 2.54 -2.18 0.00; Pd -0.54 -3.36 0.00; Pd -0.55 3.37 0.00", "each Wyckoff site's energy over the lowest, with the quicker settings, eV": [["3f", 0.53], ["3g", 0.0]]}}, "on the Si site": {"solution energy, eV": {"against pure Si": {"r²SCAN": 1.84, "PBEsol": 2.32, "RPBE": 1.77, "optB86b-vdW": 1.96}, "Pd-rich": {"r²SCAN": -0.24, "PBEsol": 0.02, "RPBE": -0.21, "optB86b-vdW": -0.06}, "Si-rich": {"r²SCAN": 1.84, "PBEsol": 2.32, "RPBE": 1.77, "optB86b-vdW": 1.96}}, "agreement": "r²SCAN, PBEsol, RPBE and optB86b-vdW put its value against pure Si from 1.77 to 2.32 eV, a spread of 30% of r²SCAN's value.", "in r²SCAN": {"guest's nearest atoms' distances, Å": {"Pd": [2.62, 2.62, 2.62, 2.82, 2.82, 2.82, 2.83, 2.83, 2.83], "Si": [3.2, 3.2]}, "guest's Bader charge, e": 0.04, "guest's Bader volume, Å³": 15.8, "guest's moment, μB": 0.0, "relaxation volume, Å³": 8.3, "those distances in the perfect crystal, Å": {"Pd": [2.41, 2.41, 2.41, 2.65, 2.65, 2.65, 2.65, 2.65, 2.65]}, "guest's distance from the site, Å": 0.0, "largest move of a host atom, Å": 0.3, "strain energy of the fixed cell, eV": 0.03, "atoms around the guest (x y z from it, Å)": "Pd 1.65 -2.04 0.00; Pd -2.59 -0.42 0.00; Pd 0.93 2.45 0.00; Pd -1.44 1.65 1.79; Pd -0.72 -2.07 1.78; Pd -1.43 1.65 -1.79; Pd -0.72 -2.07 -1.78; Pd 2.15 0.41 1.78; Pd 2.15 0.41 -1.79; Si 0.00 0.00 -3.20; Si 0.00 0.00 3.20", "each Wyckoff site's energy over the lowest, with the quicker settings, eV": [["2c", 0.0], ["1b", 1.5]]}}, "added, as an interstitial": {"solution energy, eV": {"r²SCAN": 0.88, "PBEsol": 1.05, "RPBE": 0.84, "optB86b-vdW": 0.98}, "agreement": "r²SCAN, PBEsol, RPBE and optB86b-vdW put it from 0.84 to 1.05 eV, a spread of 24% of r²SCAN's value.", "in r²SCAN": {"form": "The guest lies off the sites, 1.75 Å from the nearest. Empty or shared sites: Si (1.8 Å from the guest), Si (1.8 Å from the guest). An atom of Si (2.6 Å from the guest) lies off the sites, 2.39 Å from an atom of Pd. An atom of Si (2.6 Å from the guest) lies off the sites, 2.39 Å from an atom of Pd.", "guest's nearest atoms' distances, Å": {"Si": [2.55, 2.55], "Pd": [2.61, 2.61, 2.61, 2.91, 2.91, 2.92, 2.92, 2.92, 2.92]}, "guest's Bader charge, e": -0.05, "guest's Bader volume, Å³": 15.4, "guest's moment, μB": 0.0, "relaxation volume, Å³": 20.1, "atoms around the guest (x y z from it, Å)": "Si 0.01 0.00 2.55; Si 0.01 0.00 -2.55; Pd -1.84 1.85 0.00; Pd 2.52 0.68 0.00; Pd -0.66 -2.52 0.00; Pd -2.27 -0.40 1.78; Pd -2.27 -0.40 -1.78; Pd 0.79 2.18 1.78; Pd 0.79 2.18 -1.78; Pd 1.50 -1.76 1.78; Pd 1.50 -1.76 -1.78", "strain energy of the fixed cell, eV": 0.16}}}, "compared": {"Pd-rich": {"lowest of these sites": {"r²SCAN": "Si site", "PBEsol": "Si site", "RPBE": "Si site", "optB86b-vdW": "Si site"}, "each route's highest saddle over the guest on its lowest site, eV": {"as an interstitial": {"r²SCAN": 4.44, "PBEsol": 4.61, "RPBE": 4.07, "optB86b-vdW": 4.42}, "by Pd vacancies": {"r²SCAN": 4.05, "PBEsol": 4.09, "RPBE": 3.72, "optB86b-vdW": 3.94}}, "lowest of these routes": {"r²SCAN": "by Pd vacancies", "PBEsol": "by Pd vacancies", "RPBE": "by Pd vacancies", "optB86b-vdW": "by Pd vacancies"}}, "Si-rich": {"lowest of these sites": {"r²SCAN": "Pd site", "PBEsol": "Pd site", "RPBE": "Pd site", "optB86b-vdW": "Pd site"}, "each route's highest saddle over the guest on its lowest site, eV": {"as an interstitial": {"r²SCAN": 4.21, "PBEsol": 4.81, "RPBE": 3.87, "optB86b-vdW": 4.41}, "by Pd vacancies": {"r²SCAN": 1.74, "PBEsol": 2.0, "RPBE": 1.54, "optB86b-vdW": 1.91}}, "lowest of these routes": {"r²SCAN": "by Pd vacancies", "PBEsol": "by Pd vacancies", "RPBE": "by Pd vacancies", "optB86b-vdW": "by Pd vacancies"}}}, "notes_on_the_results": {"doubts": ["The route as an interstitial has doubts, which its own record lists."]}, "run_times": ["r²SCAN relaxation of the perfect supercell, in our DFT code (108 atoms): 83 s on 16 vCPUs (AMD EPYC).", "r²SCAN single points at the full cutoff, on the fine mesh with a search for lower electronic states, and on the coarse mesh, in our DFT code, 6 runs (108 to 109 atoms): 28 to 34 s each on one H100.", "single points in PBEsol, RPBE, optB86b-vdW, in our DFT code, 4 runs (108 to 109 atoms): 11 to 24 s each on one H100.", "relaxations of a reference crystal or molecule in each functional, in our DFT code, 8 runs (1 to 9 atoms): 6 to 83 s each on 8 vCPUs (AMD EPYC, Intel Xeon).", "a search for single sites' forms with the learned potential PET-OMat-S 1.0, which only proposes structures, 2 runs (108 atoms): 205 to 209 s each on 4 vCPUs (AMD EPYC).", "r²SCAN relaxations of one site, in our DFT code, 2 runs (108 atoms): 242 to 478 s each on 8 vCPUs (Intel Xeon).", "a search for forms and paths with the learned potential PET-OMat-S 1.0, which only proposes structures, 2 runs (109 atoms): 983 to 1,906 s each on 8 vCPUs (AMD EPYC, Intel Xeon).", "a stretch of the search for the lowest path, which is many r²SCAN relaxations and elastic bands, in our DFT code, 3 runs (109 atoms): 266 to 451 s each on one H100.", "a search for forms and paths with the learned potential PET-MAD-S 1.6, which only proposes structures (109 atoms): 3,208 s on 8 vCPUs (AMD EPYC)."]}